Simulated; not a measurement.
{"formula": "Ca2PtN2", "space_group": "I4/mmm", "property": "band gap and magnetic moments under pressure", "method": {"name": "r²SCAN, from cells of slightly less and more volume with the shape and atoms relaxed, at 0 K", "program": "dft", "known_error": "In our tests of r²SCAN on nine mostly stiff crystals without moments, the gap's dE/d ln V was on average 1.0 eV from the measured one and its dE/dP 7 meV per GPa, though a soft crystal's error per GPa can be many times that, and those tests say nothing of a magnet's slopes."}, "notes": ["The remaining notes are on the crystal's structure and ground state.", "The magnetic orders were compared without spin–orbit coupling, which is strong on Pt, and can change which is lowest.", "r²SCAN can choose the wrong magnetic order, or give one to a crystal that really has none."], "caution": "Some of these results are doubtful; see the notes after them.", "structure": {"cell": {"a": 3.59, "c": 12.476}, "sites": [["Ca", "4e", 0, 0, 0.3474], ["Pt", "2a", 0, 0, 0], ["N", "4e", 0, 0, 0.1533]], "relaxed_in": "r²SCAN", "starting_structure": "a calculated one, made by putting other elements into a structure from the Materials Project or the Crystallography Open Database and relaxing it with the learned potential PET-OMat"}, "values": {"gap_slope_with_pressure_meV_per_GPa": -13.4, "gap_slope_with_log_volume_eV": 1.22, "least_direct_gap_slope_with_log_volume_eV": 0.96, "log_moment_slope_with_log_volume": 0.32, "hydrostatic_bulk_modulus_GPa": 90.6}, "ground_state": {"method": "r²SCAN", "program": "dft", "energy_above_hull_meV_per_atom": 0, "band_gap_eV": 0.1, "band_gap_with_spin_orbit_eV": 0.0, "magnetic_order": "antiferromagnetic"}, "notes_on_the_results": {"notes": ["With 1% less and more volume (steps of 0.01 in ln V), and the shape and atoms relaxed, in the same magnetic order, the pressure changes by +0.92 and −0.89 GPa, which is a bulk modulus of 90.6 GPa. Each 1% of volume changes a by 0.41% and c by 0.17%.", "The r²SCAN gap changes by −12 meV when squeezed and by +12 meV when stretched, so dE/d ln V is 1.22 eV and dE/dP is −13.4 meV per GPa.", "The least direct gap changes by −10 meV when squeezed and by +10 meV when stretched, so its dE/d ln V is 0.96 eV and its dE/dP is −10.7 meV per GPa.", "The integral of the spin density's size, which is 0.39 μB per atom, changes by −0.32% when squeezed and by +0.32% when stretched, so d ln m/d ln V is 0.32.", "A slope of under 1 eV in the volume is within the method's error, so even its sign is unsure.", "Spin–orbit coupling closes the gap in r²SCAN, so these values, which leave it out, may be far off.", "The remaining notes are on the crystal's structure and ground state.", "Calculated moments can open a gap as narrow as this crystal's in one that is really a metal, as r²SCAN's do in TaSe₂, though a real gap may also be wider."]}, "run_times": {"this_property": ["r²SCAN relaxation in a fixed cell, 6 runs (10 atoms, 576 k-points, spin-polarised): from 17 s (1 step) to 80 s (2 steps) on 16 vCPUs (AMD EPYC), summing to 3.0 min.", "r²SCAN single point with band energies, 3 runs (10 atoms, 576 k-points, spin-polarised): from 25 s (bands at 218 k-points) to 34 s (bands at 256 k-points) on 16 vCPUs (AMD EPYC), summing to 88 s.", "Together these used 72 vCPU-minutes."]}}